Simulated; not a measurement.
{"formula": "La8RhGa2", "space_group": "C2/m", "property": "electric field gradients and quadrupole couplings", "method": {"name": "r²SCAN", "program": "dft", "known_error": "In our tests on 74 crystals, 83 quadrupole couplings of various elements lay typically 10% from the measured ones, and within 25% four times in five, though small ones can be far off."}, "notes": ["The gradients are for atoms at rest. Vzz is the tensor's principal value of largest size. A coupling is the size of eQVzz/h, for the isotope's tabulated quadrupole moment Q (Stone, IAEA, INDC(NDS)-0833, 2021). A site's number counts its element's sites in the structure's order."], "caution": "Some of these results are doubtful; see the notes after them.", "values": {"sites": {"La1": {"Vzz_1e21_V_per_m2": 4.51, "asymmetry": 0.86, "isotope": "139La", "quadrupole_coupling_size_MHz": 22.5, "highest_NQR_line_MHz": 4.44}, "La2": {"Vzz_1e21_V_per_m2": 9.45, "asymmetry": 0.87, "isotope": "139La", "quadrupole_coupling_size_MHz": 47.1, "highest_NQR_line_MHz": 9.27}, "La3": {"Vzz_1e21_V_per_m2": -0.79, "asymmetry": 0.34, "isotope": "139La", "quadrupole_coupling_size_MHz": 3.93, "highest_NQR_line_MHz": 0.831}, "La4": {"Vzz_1e21_V_per_m2": -6.08, "asymmetry": 0.96, "isotope": "139La", "quadrupole_coupling_size_MHz": 30.3, "highest_NQR_line_MHz": 5.85}, "Rh": {"Vzz_1e21_V_per_m2": -4.0, "asymmetry": 0.32}, "Ga": {"Vzz_1e21_V_per_m2": -3.14, "asymmetry": 0.81, "Vzz_axis": "along b", "isotope": "69Ga", "quadrupole_coupling_size_MHz": 13.0, "highest_NQR_line_MHz": 7.16}}}, "structure": {"cell": {"a": 19.347, "b": 5.17, "c": 6.885, "beta": 105.45}, "sites": [["La", "4i", 0.0897, 0, 0.4353], ["La", "4i", 0.1562, 0, 0.9586], ["La", "4i", 0.2866, 0, 0.714], ["La", "4i", 0.4804, 0, 0.2034], ["Rh", "2a", 0, 0, 0], ["Ga", "4i", 0.3193, 0, 0.2822]], "relaxed_in": "r²SCAN", "starting_structure": "a calculated one from the Alexandria database"}, "ground_state": {"method": "r²SCAN", "program": "dft", "energy_above_hull_meV_per_atom": 39, "magnetic_order": "none"}, "notes_on_the_results": {"notes": ["By Löwdin's projections, Ga's p orbital along the axis of Vzz holds 0.79 electrons, and the two across it 0.78 each on average. These counts move charge from anions to cations, so they compare only between sites with like neighbours, and to about 0.03 electron. In our tests an imbalance of under 0.2 electron followed the gradient poorly.", "At La1, La2, La3, La4 and Rh, a coarser mesh of k-points may change the gradient by up to a quarter, or by 0.04 × 10²¹ V/m² where it is small.", "Where the asymmetry is near 1, Vzz's sign and axis say little."]}, "run_times": {"this_property": ["r²SCAN single point with electric field gradients, 2 runs (11 atoms): 16 s (280 k-points) and 33 s (576 k-points) on 16 vCPUs (AMD EPYC).", "r²SCAN single point (11 atoms, 280 k-points): 21 s on 16 vCPUs (AMD EPYC).", "Together these used 19 vCPU-minutes."]}}